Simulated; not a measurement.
{"material": "amorphous SiO₂/largely crystalline HfO₂ with an oxide layer of 50% Al and 50% Ce, at 10.9×10¹⁴ cations/cm²", "family": "thinner and thicker dipole layers between amorphous silica and largely crystalline hafnia", "design": {"dopant": "Al", "codopant": "Ce", "share": 50, "cations": 12}, "added_cations_1e14_per_cm2": {"Al": 5.44, "Ce": 5.44}, "method": "Learned potentials made this structure. NEP89 quenched the two films, and PET-MAD relaxed them, and then, with every mass set to 25 u, melted the middle of the stack at 5000 K, held it at 3200 K for 4.5 ps, cooled it to 1400 K in 9 ps and then to 100 K, and relaxed it. r²SCAN at 500 eV (PAW, Γ point, dipole correction) then relaxed it for up to 12 steps, towards 0.12 eV/Å. Atoms tagged 0 stayed where the potentials put them, and those tagged 2 moved as one body. The undoped stacks' and crystalline oxides' values were calculated beforehand in the DFT code, with the same PAW files. A threshold shift is the vacuum step of a blank, which is the same stack with a layer of HfO₂, less this stack's. The blank's layer has as many cations as this one. What HSE06 adds to the blank is taken from a blank with eight. No cell was tested for whether bonds still join the silica to the hafnia.", "check_against_measurements": "At this dose the method failed its check. With La, Al and Y, mean shifts from the blank were 0.37 V off, where predicting no shift gives 0.29, though the three came out in the measured order. From the stack with no layer, which wasn't the check's zero, they were 0.20 V off. The measured values were interpolated or scaled from other doses, and the other elements and quantities are unchecked at this one. Measured with Al alone, in other stacks: +40 mV for each 10¹⁴/cm² (Suarez-Segovia et al., IEEE Electron Device Letters), and +0.12 V for 0.56 nm of its oxide (Zheng et al., IEEE Transactions on Electron Devices, 2022). No measured shift was compared for Ce.", "limits": "There is no silicon channel, gate metal or fixed charge, and the layer was put at the interface by hand. The potentials have no explicit long-range electrostatics. PET-MAD's energies favour large dipoles more than r²SCAN's do, so it probably exaggerates differences between layers. The slab's free faces can set its gap. The melt's height is fixed by an assumed volume for each oxide, which the added thickness mostly repeats.", "note": "This is one small glass. Its step scatters from glass to glass by 0.6 to 1.2 V, depending on the layer, so only the mean of many is a prediction. A state's shares are as the DFT code divides it among the atoms, and another division would give other shares.", "zero_of_the_shifts": "The blank only adds HfO₂ to HfO₂, which should shift nothing, yet its vacuum step lies 0.41 ± 0.05 V from that of the stack with no layer, for an unknown cause. So the zero of these shifts is unsure by about that much, and those from the blank were mostly more negative than the measured ones.", "threshold_shift_of_all_cells_V": {"mean": -0.475, "standard_error": 0.065, "cells": 122, "mean_from_the_stack_with_no_layer": -0.058}, "r2SCAN": {"vacuum_step_hafnia_less_silica_eV": -1.193, "slab_gap_eV": 1.638, "highest_filled_state_shares": {"O": 0.93, "Si": 0.01, "Hf": 0.02, "Al": 0.01, "Ce": 0.03}, "lowest_empty_state_shares": {"O": 0.04, "Si": 0.0, "Hf": 0.0, "Al": 0.0, "Ce": 0.96}, "threshold_shift_V": -0.259, "largest_force_left_eV_per_angstrom": 0.114, "dopants": {"Al": {"effective_coordination_number": 3.97, "oxygen_bond_angstrom": 1.752, "share_of_its_oxygens_on_Si": 0.4, "share_of_its_oxygens_on_Hf": 0.4}, "Ce": {"effective_coordination_number": 4.84, "oxygen_bond_angstrom": 2.211, "share_of_its_oxygens_on_Si": 0.29, "share_of_its_oxygens_on_Hf": 0.57}}, "Si_O_Si_bridges": 40, "oxygens_on_one_Si": 16, "O_O_bonds": 0}, "structure_from_the_learned_potentials": {"cell_angstrom": [10.5, 10.5, 30.0], "elements": "O Si O Si O O Si Si O Si O Si O O O O Si O O O O Si Si O O O Si O O O O O Si O O O O Si O O O O Si O O Si Si Si O O O Si O O Si O O O O O O Si Si O O O O O Si Si Si Si O O O O O Hf O Hf O Hf O O O O Hf O O O Hf O O O Hf Hf O O O O O Hf O O O Hf O O O O O Hf Hf Hf Hf Hf Hf O O Hf O O O O Hf Hf O Hf O O Hf O Hf O O O O Hf Hf Hf O O O O O O Al Al Al O Ce O O O O O Ce O Ce O Ce O O O Ce O Al O O Al O O O O Al O Ce", "tags": "110001111000001110101000011001101010100010010100000011001001111111111100121211121111221212211211111221221222122112122122212212122222111122121211111111111111111111111111111111111", "positions_angstrom": [[3.868, 0.296, 15.56], [3.437, 2.325, 12.083], [5.775, 4.204, 5.444], [0.482, 7.724, 6.087], [7.397, 4.171, 7.453], [6.5, 3.738, 12.218], [6.31, 2.495, 11.13], [4.358, 1.781, 15.151], [0.452, 3.659, 13.041], [7.151, 4.893, 6.007], [1.87, 5.605, 8.322], [2.647, 4.184, 8.333], [4.549, 8.046, 6.345], [10.038, 4.964, 7.318], [6.898, 2.613, 9.592], [2.033, 5.084, 17.225], [6.204, 6.815, 9.724], [0.224, 9.252, 5.542], [7.652, 7.609, 9.571], [6.677, 8.81, 7.458], [4.696, 2.261, 11.041], [1.114, 0.074, 5.995], [10.056, 5.0, 5.687], [2.691, 8.866, 8.248], [0.391, 0.531, 7.363], [1.394, 5.921, 11.959], [1.735, 4.653, 12.955], [0.072, 7.45, 7.662], [1.223, 1.496, 5.214], [10.263, 6.008, 9.854], [6.863, 6.275, 13.018], [8.544, 4.627, 5.183], [2.76, 9.904, 9.484], [0.797, 4.043, 5.207], [2.213, 3.408, 9.73], [3.434, 2.932, 5.498], [6.825, 10.045, 9.844], [5.918, 7.465, 6.976], [4.088, 4.281, 7.597], [10.306, 6.548, 5.205], [5.96, 1.89, 15.544], [8.363, 1.619, 7.548], [0.286, 5.98, 8.343], [8.843, 2.287, 13.742], [2.669, 10.062, 6.048], [7.07, 0.735, 15.941], [9.507, 0.617, 8.171], [7.537, 9.067, 8.803], [5.611, 6.534, 8.268], [2.092, 7.518, 6.035], [8.942, 9.605, 8.275], [4.738, 3.371, 6.401], [6.234, 10.134, 16.841], [10.412, 1.454, 9.534], [7.131, 2.637, 7.938], [1.788, 3.089, 7.46], [7.502, 0.143, 14.461], [5.706, 2.26, 7.171], [6.842, 6.506, 6.039], [9.236, 5.771, 12.282], [5.94, 9.075, 12.587], [8.1, 0.97, 13.168], [6.019, 5.288, 12.039], [7.014, 1.314, 11.997], [3.984, 1.808, 13.527], [2.483, 0.904, 8.912], [6.416, 5.426, 10.469], [4.011, 10.044, 10.461], [1.539, 1.882, 9.786], [10.443, 6.415, 11.421], [1.808, 2.898, 5.823], [3.081, 8.616, 6.683], [8.834, 4.646, 21.194], [1.895, 8.938, 24.813], [1.902, 4.754, 21.109], [5.395, 8.936, 24.809], [7.029, 1.829, 18.953], [0.114, 8.851, 20.781], [2.103, 5.215, 14.416], [3.646, 2.539, 24.375], [3.598, 2.955, 15.962], [1.779, 5.753, 19.271], [3.969, 6.965, 19.606], [8.711, 8.809, 16.995], [3.648, 4.008, 22.985], [7.148, 4.007, 22.994], [5.484, 5.767, 19.092], [1.904, 6.495, 24.758], [1.591, 0.631, 17.118], [0.145, 4.011, 22.997], [7.145, 2.534, 24.38], [1.76, 2.07, 20.714], [7.247, 5.25, 15.54], [8.895, 6.494, 24.765], [7.332, 8.581, 20.912], [0.054, 3.154, 20.702], [5.375, 9.404, 21.081], [7.309, 9.591, 19.149], [1.88, 9.914, 21.2], [1.899, 3.687, 24.805], [7.15, 1.282, 22.794], [10.101, 7.596, 16.457], [3.654, 6.536, 22.799], [0.138, 1.285, 22.799], [1.6, 7.499, 20.319], [5.398, 5.125, 23.282], [0.143, 9.257, 23.0], [7.148, 6.535, 22.803], [8.868, 7.641, 14.543], [3.644, 9.256, 22.993], [8.894, 3.686, 24.813], [8.856, 5.867, 19.543], [1.764, 0.714, 19.029], [3.647, 7.787, 24.386], [3.448, 8.546, 20.71], [0.145, 7.79, 24.393], [8.896, 5.126, 23.289], [7.312, 4.546, 19.039], [5.397, 1.242, 24.745], [7.146, 7.787, 24.389], [3.644, 1.281, 22.794], [10.3, 6.797, 18.32], [7.148, 9.254, 22.995], [5.397, 6.492, 24.759], [1.989, 10.216, 15.459], [0.144, 2.538, 24.383], [6.939, 6.897, 19.949], [5.396, 10.37, 23.276], [0.148, 6.537, 22.808], [8.894, 8.938, 24.817], [1.894, 10.374, 23.282], [5.393, 3.684, 24.806], [8.927, 0.911, 18.759], [0.073, 4.63, 19.361], [5.203, 7.744, 10.545], [9.155, 7.463, 20.758], [1.894, 1.246, 24.75], [8.894, 10.374, 23.283], [7.121, 3.209, 20.578], [1.899, 5.127, 23.283], [6.328, 7.209, 17.514], [8.892, 1.243, 24.756], [4.512, 5.742, 12.364], [5.011, 5.108, 17.152], [3.561, 4.468, 19.029], [1.48, 9.434, 10.356], [5.902, 6.206, 16.122], [7.11, 8.764, 17.546], [5.551, 9.448, 10.888], [2.94, 3.812, 12.307], [8.656, 4.918, 14.191], [0.013, 9.968, 19.159], [5.452, 1.985, 20.832], [8.373, 1.136, 16.831], [0.082, 2.024, 18.885], [10.197, 7.996, 11.747], [5.316, 0.53, 19.036], [0.853, 0.794, 14.146], [3.632, 3.118, 20.791], [8.834, 2.118, 20.617], [4.249, 7.654, 13.228], [3.607, 1.816, 18.841], [4.954, 7.178, 15.025], [2.413, 9.111, 13.478], [0.867, 9.916, 12.247], [1.258, 8.491, 16.047], [1.08, 4.726, 15.78], [5.475, 4.668, 21.003], [9.102, 10.356, 12.51], [3.558, 4.144, 17.22], [10.156, 5.757, 15.632], [8.861, 9.942, 21.247], [3.418, 9.751, 19.146], [0.249, 3.224, 15.675], [0.068, 2.376, 14.217], [2.065, 1.538, 11.406], [8.097, 8.191, 12.847]]}, "structure_after_r2SCAN": {"cell_angstrom": [10.5, 10.5, 30.0], "elements": "O Si O Si O O Si Si O Si O Si O O O O Si O O O O Si Si O O O Si O O O O O Si O O O O Si O O O O Si O O Si Si Si O O O Si O O Si O O O O O O Si Si O O O O O Si Si Si Si O O O O O Hf O Hf O Hf O O O O Hf O O O Hf O O O Hf Hf O O O O O Hf O O O Hf O O O O O Hf Hf Hf Hf Hf Hf O O Hf O O O O Hf Hf O Hf O O Hf O Hf O O O O Hf Hf Hf O O O O O O Al Al Al O Ce O O O O O Ce O Ce O Ce O O O Ce O Al O O Al O O O O Al O Ce", "tags": "110001111000001110101000011001101010100010010100000011001001111111111100121211121111221212211211111221221222122112122122212212122222111122121211111111111111111111111111111111111", "positions_angstrom": [[3.411, 0.086, 15.573], [3.263, 2.188, 12.053], [5.775, 4.204, 5.444], [0.482, 7.724, 6.087], [7.397, 4.171, 7.453], [6.272, 3.633, 12.128], [6.087, 2.397, 11.037], [3.924, 1.538, 15.077], [0.325, 3.31, 12.763], [7.151, 4.893, 6.007], [1.87, 5.605, 8.322], [2.647, 4.184, 8.333], [4.549, 8.046, 6.345], [10.038, 4.964, 7.318], [6.802, 2.571, 9.572], [1.369, 4.822, 17.066], [6.258, 6.793, 9.698], [0.224, 9.252, 5.542], [7.694, 7.599, 9.545], [6.677, 8.81, 7.458], [4.477, 2.194, 10.949], [1.114, 0.074, 5.995], [10.056, 5.0, 5.687], [2.691, 8.866, 8.248], [0.391, 0.531, 7.363], [1.226, 5.69, 11.902], [1.504, 4.408, 12.89], [0.072, 7.45, 7.662], [1.223, 1.496, 5.214], [10.172, 5.919, 9.822], [6.615, 6.103, 13.001], [8.544, 4.627, 5.183], [2.66, 9.872, 9.496], [0.797, 4.043, 5.207], [2.182, 3.394, 9.727], [3.434, 2.932, 5.498], [6.752, 10.016, 9.813], [5.918, 7.465, 6.976], [4.088, 4.281, 7.597], [10.306, 6.548, 5.205], [5.505, 1.692, 15.482], [8.363, 1.619, 7.548], [0.286, 5.98, 8.343], [8.544, 2.101, 13.398], [2.669, 10.062, 6.048], [6.627, 0.536, 15.807], [9.507, 0.617, 8.171], [7.537, 9.067, 8.803], [5.611, 6.534, 8.268], [2.092, 7.518, 6.035], [8.942, 9.605, 8.275], [4.738, 3.371, 6.401], [5.794, 9.844, 16.562], [10.36, 1.448, 9.505], [7.131, 2.637, 7.938], [1.788, 3.089, 7.46], [7.163, 0.064, 14.332], [5.706, 2.26, 7.171], [6.842, 6.506, 6.039], [9.048, 5.633, 12.293], [5.763, 9.013, 12.592], [7.765, 0.748, 12.997], [5.83, 5.199, 11.91], [6.63, 1.119, 11.878], [3.728, 1.471, 13.429], [2.468, 0.885, 8.927], [6.472, 5.395, 10.425], [3.845, 9.877, 10.576], [1.484, 1.874, 9.755], [10.273, 6.231, 11.419], [1.808, 2.898, 5.823], [3.081, 8.616, 6.683], [8.135, 4.342, 20.97], [1.195, 8.612, 24.594], [1.198, 4.423, 20.893], [4.695, 8.61, 24.59], [6.382, 1.471, 18.757], [-0.559, 8.499, 20.598], [1.611, 4.974, 14.383], [2.946, 2.213, 24.156], [3.08, 2.712, 15.791], [1.066, 5.454, 19.089], [3.33, 6.672, 19.404], [8.288, 8.754, 17.069], [2.948, 3.682, 22.765], [6.447, 3.681, 22.774], [4.812, 5.43, 18.913], [1.204, 6.169, 24.539], [0.976, 0.402, 16.958], [-0.555, 3.685, 22.778], [6.445, 2.208, 24.161], [1.082, 1.754, 20.55], [6.666, 4.841, 15.313], [8.195, 6.168, 24.546], [6.629, 8.246, 20.716], [-0.623, 2.838, 20.503], [4.682, 9.108, 20.887], [6.562, 9.248, 18.966], [1.201, 9.603, 20.991], [1.199, 3.361, 24.586], [6.449, 0.956, 22.575], [9.6, 7.495, 16.386], [2.954, 6.211, 22.58], [-0.562, 0.959, 22.58], [0.951, 7.169, 20.183], [4.698, 4.8, 23.062], [-0.557, 8.931, 22.78], [6.448, 6.209, 22.584], [8.548, 7.828, 14.527], [2.944, 8.93, 22.774], [8.193, 3.36, 24.594], [8.16, 5.542, 19.322], [1.12, 0.398, 18.894], [2.947, 7.462, 24.167], [2.776, 8.231, 20.51], [-0.555, 7.464, 24.174], [8.195, 4.801, 23.07], [6.62, 4.209, 18.82], [4.697, 0.917, 24.526], [6.446, 7.461, 24.17], [2.944, 0.956, 22.574], [9.735, 6.508, 18.18], [6.448, 8.928, 22.776], [4.697, 6.166, 24.54], [1.552, 9.964, 15.39], [-0.556, 2.213, 24.164], [6.224, 6.565, 19.772], [4.696, 10.044, 23.057], [-0.553, 6.211, 22.588], [8.193, 8.612, 24.598], [1.194, 10.048, 23.063], [4.693, 3.359, 24.587], [8.298, 0.532, 18.624], [-0.629, 4.298, 19.138], [5.299, 7.734, 10.55], [8.451, 7.14, 20.522], [1.194, 0.921, 24.531], [8.194, 10.048, 23.064], [6.444, 2.856, 20.356], [1.198, 4.801, 23.064], [6.006, 6.883, 17.237], [8.192, 0.918, 24.537], [4.313, 5.691, 12.02], [4.338, 4.977, 16.908], [2.937, 4.148, 18.796], [1.295, 9.418, 10.233], [5.404, 5.925, 15.895], [6.619, 8.498, 17.334], [5.488, 9.478, 10.894], [2.874, 3.677, 12.456], [8.207, 4.506, 14.111], [-0.583, 9.628, 18.996], [4.779, 1.643, 20.605], [7.884, 0.977, 16.715], [-0.583, 1.679, 18.733], [10.076, 7.825, 11.733], [4.652, 0.195, 18.814], [0.49, 0.599, 14.058], [2.964, 2.8, 20.581], [8.16, 1.794, 20.449], [4.022, 7.62, 12.965], [2.943, 1.472, 18.696], [4.55, 6.966, 14.766], [2.083, 8.951, 13.369], [0.598, 9.788, 12.128], [0.834, 8.231, 15.983], [0.438, 4.629, 15.619], [4.794, 4.333, 20.795], [8.755, 10.136, 12.339], [2.929, 3.957, 16.985], [9.54, 5.674, 15.476], [8.173, 9.618, 21.008], [2.744, 9.411, 18.929], [-0.513, 3.21, 15.305], [-0.264, 2.176, 13.958], [1.908, 1.465, 11.357], [7.893, 7.951, 12.718]]}, "run_times": ["melt and quench of 2 cells with the learned potential PET-MAD, 64 runs (177 atoms): 2,208 to 4,843 s each on 4 vCPUs (AMD EPYC, Intel Xeon).", "r²SCAN relaxation, 127 runs (177 atoms): 506 to 12,526 s each on 16 vCPUs (AMD EPYC, Intel Xeon).", "HSE06 single point, 4 runs (177 atoms): 598 to 713 s each on 16 vCPUs (AMD EPYC).", "r²SCAN relaxation, with no result as it passed its time limit: 21,604 s on 16 vCPUs (AMD EPYC)."]}